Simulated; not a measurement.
{"material": "amorphous Si₄₇Te₂₇Se₂₆", "nominal_atomic_percent": {"Se": 26.0, "Si": 47.0, "Te": 27.0}, "how_its_cells_were_made": "A learned potential (a NEP) cooled 6 melts of about 100 atoms (starting temperature 1200 K) at 0.7 K/ps, under 0.3 GPa, and another, PET-MAD, annealed them. VASP, in r²SCAN+rVV10 without spin, then relaxed each glass's atoms and volume at 0 K. The melts were cooled under a load, which was chosen to bring six trial glasses near their measured densities. So fast a quench leaves more disorder than a real glass has, and the composition may really crystallise or unmix.", "cell": "Number 4 of 6. One cell's values scatter about the glass's.", "atoms_in_the_cell": {"Se": 26, "Si": 47, "Te": 27}, "structure": {"method": "A learned potential's quench, last relaxed in r²SCAN+rVV10 by our DFT code.", "cubic_cell_side_angstrom": 14.484, "positions_angstrom": {"Se": [[6.62, 1.26, 13.88], [8.84, 0.78, 9.87], [10.52, 3.18, 7.44], [7.6, 5.25, 4.66], [6.46, 3.74, 10.06], [2.07, 6.48, 12.2], [9.2, 8.65, 13.14], [10.5, 6.73, 6.07], [10.42, 11.7, 10.47], [1.41, 13.91, 10.12], [2.82, 13.09, 6.99], [2.01, 4.54, 5.03], [5.55, 8.08, 11.74], [3.4, 10.65, 9.81], [12.35, 0.15, 9.14], [1.26, 11.5, 12.66], [4.86, 2.41, 6.72], [12.87, 6.36, 9.04], [9.4, 8.27, 9.88], [7.55, 7.89, 1.99], [9.12, 4.25, 12.39], [6.58, 14.45, 2.78], [7.03, 12.06, 12.53], [10.8, 0.54, 2.61], [13.83, 6.82, 5.29], [3.01, 8.23, 4.91]], "Si": [[5.23, 10.15, 0.77], [4.25, 6.2, 11.66], [12.47, 7.42, 7.05], [10.24, 10.1, 8.78], [9.7, 5.31, 7.69], [4.12, 4.49, 5.95], [10.65, 6.34, 9.61], [12.9, 0.88, 1.83], [11.08, 7.38, 13.39], [4.4, 4.74, 9.8], [4.44, 0.58, 13.51], [2.87, 0.95, 0.82], [1.03, 14.33, 7.83], [1.71, 11.87, 0.38], [3.47, 11.2, 12.02], [1.58, 6.67, 5.79], [5.36, 5.13, 4.08], [3.67, 2.61, 12.39], [1.0, 14.01, 0.89], [10.0, 13.81, 0.84], [12.11, 9.7, 7.37], [4.95, 3.32, 2.48], [9.97, 3.06, 14.18], [2.96, 6.62, 1.39], [8.69, 9.46, 0.74], [7.2, 11.27, 0.24], [11.07, 10.42, 5.35], [3.23, 12.87, 9.21], [4.28, 9.35, 13.23], [6.68, 1.93, 1.59], [7.98, 12.97, 1.67], [5.66, 9.04, 2.79], [6.7, 3.3, 7.81], [0.41, 8.46, 0.24], [8.64, 1.9, 7.85], [12.02, 4.1, 0.19], [3.77, 4.49, 0.79], [7.44, 5.35, 6.97], [10.33, 13.62, 9.18], [4.28, 7.18, 3.29], [10.41, 10.44, 1.96], [13.49, 13.11, 7.81], [9.68, 13.04, 7.02], [4.17, 5.94, 7.82], [2.55, 7.94, 13.94], [4.94, 13.06, 12.26], [10.93, 5.57, 11.87]], "Te": [[8.26, 0.3, 5.95], [11.44, 11.88, 0.16], [11.96, 12.91, 5.7], [13.31, 3.32, 2.21], [3.21, 1.64, 3.24], [8.36, 10.92, 7.24], [1.86, 3.12, 14.25], [0.08, 14.11, 3.23], [12.05, 9.14, 3.36], [1.93, 6.96, 8.26], [6.2, 7.4, 7.76], [2.61, 2.99, 10.12], [13.59, 0.35, 13.92], [0.44, 6.39, 1.72], [10.09, 0.73, 13.22], [5.48, 10.74, 4.49], [4.03, 12.35, 1.16], [8.59, 3.55, 1.75], [8.94, 11.65, 3.64], [13.08, 4.33, 12.38], [5.38, 13.97, 9.91], [5.39, 4.48, 13.26], [0.76, 2.12, 7.15], [0.69, 10.26, 1.96], [11.21, 6.3, 1.17], [14.07, 10.76, 8.54], [13.16, 8.8, 12.9]]}}, "density": {"method": "The volume that VASP's r²SCAN+rVV10 gave after the learned potential's quench.", "known_error": "It was about 4% under the measured density in 32 chalcogenide glasses and films.", "g_per_cm3": 3.73}, "thermal_conductivity": {"method": "Calculated by the harmonic theory of Allen and Feldman, in r²SCAN+rVV10 without spin, by our plane-wave PAW DFT code. That relaxed the cell's atoms again at its volume, to 0.003 eV/Å, and found its force constants by perturbation theory, at 300 eV and Γ. They were interpolated to 4×4×4 wavevectors. The long-ranged forces of the Born charges are left out in this cell, where the filled and empty levels at that k-point, which may be a defect's, lie within 0.5 eV, and the levels there are smeared by 0.05 eV. A mode's diffusivity sums its couplings to the others by the heat flux, and we gave that sum's delta function a Gaussian's standard deviation of 0.52 meV, which is four spacings of the lower half of the modes. The modes have Bose–Einstein statistics, and the structure is frozen at every temperature. Anharmonicity, the long free paths of sound waves, any electrons' heat and a film's interfaces are left out.", "known_error": "It usually reads low, and it failed its check on changes. For about 35 chalcogenide glasses and films at room temperature, it gave a median of about 0.75 of the measured value, and 0.6 to 1.15 for eight in ten. Most bulk selenides read about 0.7, as did Ge₂Sb₂Te₅, the best-measured film, while one laboratory's films and two Te-rich glasses mostly read high. It followed the changes among bulk Ge–Ga–Se glasses, but among like tellurides it did worse than assuming none. Other temperatures are unchecked, and many such glasses soften or crystallise below 600 K.", "at_300_k_w_per_m_k": 0.159, "along_x_y_and_z_at_300_k_w_per_m_k": [0.166, 0.187, 0.125], "by_temperature_w_per_m_k": {"100 K": 0.132, "150 K": 0.145, "200 K": 0.152, "250 K": 0.157, "300 K": 0.159, "400 K": 0.163, "500 K": 0.164, "600 K": 0.165}}, "run_times": ["r²SCAN+rVV10 relaxation, perturbation theory and Allen–Feldman sums in our DFT code (100 atoms): 650 s on 16 vCPUs (AMD EPYC)."]}